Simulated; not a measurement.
{"formula": "Ni0.125Zn0.875TiO3", "space_group": "R-3", "property": "random alloy", "of": {"alloy": "Ni1-xZnxTiO3", "x": 0.875}, "method": {"name": "r²SCAN+U (U = 2.4 eV on Ni and 1.4 eV on Ti) on a special quasirandom cell of 80 atoms, at 0 K and without the entropy of mixing; the gap is HSE06's without spin–orbit coupling, from that cell's highest filled level to its lowest empty one", "program": "The DFT code, and icet 4.0 for the arrangement", "known_error": "In our tests on 44 magnetic insulators of 3d metals, HSE06 missed the measured gap, mostly an edge of absorption, by 0.7 eV on average, and was usually too wide."}, "notes": ["The gap is that of one small arrangement, whose outermost levels may lie on a few atoms, so it can differ in a larger cell.", "In our tests two codes' mixing energies differed by up to 1.3 meV per atom, which here would be 0.06 eV in the interaction parameter.", "r²SCAN+U can choose the wrong magnetic order for an end member, or give one to a crystal that really has none.", "The cell holds only 2 Ni atoms, so it is a rough stand-in for a random alloy.", "The distances are means over each shared site's 6 nearest atoms.", "The formation energy is relative to hcp Zn, Ni's fitted energy, Ti's fitted energy and O₂'s fitted energy."], "structure": {"cell": {"a": 5.075, "c": 13.858}, "sites": [[{"Ni": 0.125, "Zn": 0.875}, "6c", 0, 0, 0.1403], ["Ti", "6c", 0, 0, 0.3539], ["O", "18f", 0.0196, 0.7036, 0.2542]], "relaxed_in": "r²SCAN+U", "starting_structure": "one between the relaxed NiTiO3 and ZnTiO3, both begun in the structure of NiTiO3, which is a measured one from the Crystallography Open Database"}, "values": {"band_gap_eV": 4.54, "mixing_energy_meV_per_atom": 0.3, "interaction_parameter_eV_per_shared_site": 0.013, "formation_energy_eV_per_atom": -2.642, "net_spin_moment_μB_per_atom": 0.0, "mean_sizes_of_spin_moments_in_atomic_spheres_μB": {"Ni": 1.7}, "density_g_per_cm3": 5.17, "volume_Å3_per_atom": 10.3, "volume_above_vegards_law_percent": 0.0, "mean_nearest_neighbour_distances_Å": {"Ni–O": 2.09, "Zn–O": 2.12}}, "ground_state": {"method": "r²SCAN+U", "program": "dft", "energy_above_hull_meV_per_atom": 15}, "notes_on_the_results": {"notes": ["Among measured and predicted phases the hull is of Zn2Ti3O8 (P4_332), ZnNiTiO4 (P4_122) and ZnO (P6_3mc), and lies 15 meV per atom below the end members in this structure, from which the mixing energy is taken.", "The cell's spins were started in the antiferromagnetic order that was found for NiTiO3. No other start was tried, so a lower state may exist, and a real alloy's spins may be disordered. The mixing energy is taken from each end member's own lowest state, which for ZnTiO3 has no moments.", "The search for the arrangement kept half of the Zn atoms on the sites of each direction of spin, as a random alloy has them on average.", "The structure is the supercell's average, in NiTiO3's symmetry, and the atoms lie up to 0.11 Å from its sites. A learned potential took the relaxation's first steps, and DFT finished it."]}, "run_times": {"this_property": ["r²SCAN+U single point, 8 runs: from 5 s (10 atoms, 98 k-points, spin-polarised) to 11 s (20 atoms, 49 k-points, spin-polarised, light settings) on 4 vCPUs, summing to 67 s.", "r²SCAN+U single point, 8 runs (spin-polarised): from 6 s (20 atoms, 64 k-points, light settings) to 3.4 min (80 atoms, 48 k-points) on 16 vCPUs, summing to 4.3 min.", "r²SCAN+U relaxation (10 atoms, 98 k-points, spin-polarised, 7 steps): 17 s on 4 vCPUs (Intel Xeon Platinum 8488C).", "r²SCAN+U relaxation (80 atoms, 3×3×3 k-mesh, spin-polarised, 5 steps): 2.6 min on 16 vCPUs (Intel Xeon).", "r²SCAN+U single point with band energies, 4 runs (spin-polarised): from 12 s (20 atoms, 256 k-points, bands at 46 k-points) to 15 min (80 atoms, 48 k-points, bands at 36 k-points) on 16 vCPUs, summing to 30 min.", "r²SCAN+U single point with band energies, 2 runs (20 atoms, 256 k-points, spin-polarised): 3 s (bands at 31 k-points) and 3 s (bands at 30 k-points) on one H100 GPU.", "The learned potential PET-MAD, first guess at the structure, which DFT may not use (10 atoms): 7 s on 4 vCPUs (AMD EPYC).", "r²SCAN+U single point, 2 runs (10 atoms): 12 s (98 k-points, spin-polarised) and 14 s (432 k-points) on 4 vCPUs (Intel Xeon).", "r²SCAN+U relaxation (10 atoms, 98 k-points, 6 steps): 14 s on 4 vCPUs (Intel Xeon).", "r²SCAN+U single point with band energies, 3 runs (10 atoms, 432 k-points): from 15 s (bands at 91 k-points) to 20 s (bands at 45 k-points) on 4 vCPUs (Intel Xeon), summing to 53 s.", "The learned potential PET-OMat, relaxations of the shaken end members, with the choice of their supercell (80 atoms): 31 s on 4 vCPUs (AMD EPYC).", "icet and the learned potential PET-OMat, search for a special quasirandom structure, and its relaxation to start DFT from, 2 runs (80 atoms): 23 to 24 s each on 4 vCPUs (AMD EPYC).", "HSE06 single point with band energies (80 atoms, 8 k-points, bands at 3 k-points, spin-polarised): 15 min on 32 vCPUs (Intel Xeon).", "Together these used 18 vCPU-hours and 6 s of an H100.", "Its runs, timed or not, include those on its pure end members."]}}